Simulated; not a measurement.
{"formula": "NpH2Br", "space_group": "R-3m", "property": "effective masses", "method": {"name": "r²SCAN+rVV10 without spin–orbit coupling or phonons, as the bare bands' conductivity masses, averaged over each edge's carriers at 300 K", "program": "The DFT code and BoltzTraP2 26.3.1"}, "notes": ["A carrier's mass is the harmonic mean over directions.", "The distance to the next band is the least at one k-point, among the states within 0.1 eV of the edge.", "The masses are averaged over magnetic domains.", "The moments are held in their order, which a real crystal may have lost at 300 K. Another order, even of nearly the same energy, can halve or double a heavy mass.", "Values are capped at 50 mₑ. A heavier mass is only rough, and the interpolation's noise can make it far too light.", "In reality an actinide's 5f bands are much changed by spin–orbit coupling and by correlation, which are left out, so the figures for any edge that is made of them are only a rough guide.", "Coordinates of k are in the reciprocal axes of the conventional cell.", "The remaining notes are on the crystal's structure and ground state.", "A partly filled 5f shell has several states in r²SCAN, and a calculation can end in one that is up to 0.1 eV per atom above the lowest, with another gap and another ranking of the magnetic orders.", "The ground state's moments on neptunium are the spins alone, without the orbital moments that spin–orbit coupling brings. The real moments on neptunium, and their order, may be quite different, or they may vanish.", "r²SCAN puts the filled 5f levels of neptunium too high and the empty ones too low, so the real gap may be much wider than r²SCAN's.", "With spin–orbit coupling a gap in r²SCAN+rVV10 is usually too narrow, so it needn't be nearer the real one than the gap without.", "r²SCAN+rVV10 can choose the wrong magnetic order, or give one to a crystal that really has none."], "caution": "Some of these results are doubtful; see the notes after them.", "structure": {"cell": {"a": 3.871, "c": 31.203}, "sites": [["Np", "6c", 0, 0, 0.114], ["H", "6c", 0, 0, 0.1878], ["H", "6c", 0, 0, 0.4541], ["Br", "6c", 0, 0, 0.2833]], "relaxed_in": "r²SCAN+rVV10", "starting_structure": "a calculated one, made by putting other elements into a structure from the Materials Project or the Crystallography Open Database and relaxing it with the learned potential PET-OMat"}, "values": {"electron_mass_mₑ": 8.9, "electron_masses_by_direction_mₑ": {"in the ab plane": 7.1, "along c": 18}, "electron_density_of_states_mass_mₑ": 10, "effective_density_of_conduction_states_at_300_K_per_cm3": 7.9e+20, "conduction_bottom_at": "zone-boundary point k = (0, 0.5, 1)", "distance_to_the_next_conduction_band_of_its_spin_eV": 0.33, "hole_mass_mₑ": 7.3, "hole_masses_by_direction_mₑ": {"in the ab plane": 4.9, "along c": "over 50"}, "hole_density_of_states_mass_mₑ": 10, "effective_density_of_valence_states_at_300_K_per_cm3": 8.3e+20, "valence_top_at": "near k = (0.07, 0.07, 1.5)", "distance_to_the_next_valence_band_of_its_spin_eV": 0.07}, "ground_state": {"method": "r²SCAN+rVV10", "program": "dft", "energy_above_hull_meV_per_atom": 4, "magnetic_order": "antiferromagnetic"}, "notes_on_the_results": {"notes": ["Holes, whose edge lies at a point near k = (0.07, 0.07, 1.5): 4.91 mₑ in the ab plane and 760 along c, with a harmonic mean of 7.34. Their density-of-states mass, with all bands and valleys, is 10.3 mₑ. At the edge's own wavevector, the next band of its spin lies 0.20 eV lower. Among the states within 0.1 eV of the edge, that vertical distance falls to about 0.07 eV.", "HSE06 puts the conduction bottom near k = (0.33, 0.33, 0), so the electrons' masses may differ from these.", "HSE06 puts the valence top at zone-boundary point k = (0, 0, 1.5), so the holes' masses may differ from these.", "The gap of these bands, 1.31 eV, is well under HSE06's, 2.67, so their edges may be other states than the real ones, or have other shapes.", "The remaining notes are on the crystal's structure and ground state.", "A distortion to a lower symmetry strains the crystal by up to 0.3% and shifts atoms by up to 0.06 Å, which is averaged out in the structure that is given."], "on_the_method": {"known_error": "We have no test on magnets or on bands as narrow as its electrons' and holes', whose masses depend strongly on the functional, and whose real carriers often hop as small polarons."}}, "run_times": {"this_property": ["r²SCAN+rVV10 single point with band energies, 5 runs (8 atoms, 300 k-points, spin-polarised): from 41 s (bands at 1 k-point) to 69 s (bands at 292 k-points) on 16 vCPUs (AMD EPYC), summing to 4.6 min.", "BoltzTraP2, band interpolation and Boltzmann transport (8 atoms, 12 bands, 364 irreducible k-points): 9 s on 4 vCPUs (AMD EPYC).", "Together these used 74 vCPU-minutes."]}}